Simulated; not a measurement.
{"formula": "Bi2Sn3Se6", "space_group": "R-3m", "property": "Seebeck coefficient against doping and temperature", "of": {"carriers": "electrons"}, "method": {"name": "Boltzmann equation at a constant relaxation time, on r²SCAN's bands with spin–orbit coupling and without rVV10", "program": "The DFT code and BoltzTraP2 26.3.1", "known_error": "In our tests on six undoped semimetals at 300 K, it had the wrong sign in four, and missed the measured coefficients by 9 to 177 μV/K. In later tests with the DFT code on ScAs and WSi₂, whose bands overlap by over 1 eV, it had the right signs, and missed their small coefficients by up to 7 μV/K. In our tests on 18 doped crystals with gaps under 1 eV in r²SCAN, it missed 76 measured coefficients by 24 μV/K in the median, and nine in ten by under 100. Our checks add no k-points between the lines that a note describes, so a value can occasionally be off by several times what they show, above all where many bands cross near an edge, as in a supercell."}, "notes": ["Each mass is that of one parabolic band with as many electrons and the same conductivity or Seebeck coefficient. Those are of the electrons alone, and count the undoped crystal's own among them.", "The values without an axis are for grains of all orientations side by side.", "While one sign of carrier conducts, the coefficient depends on how the relaxation time changes with energy, and not on its length. The second set of values has scattering in proportion to the density of states, which in doped crystals missed measurements by more, nearly always falling short, and sometimes had the wrong sign. Among undoped semimetals it had the measured sign in CoSi, NbP, NbAs, TaAs and ScAs, but on r²SCAN's bands not in Fe₂VAl.", "Doping only moves the Fermi level in the static crystal's bands, which is crude at 10²¹ per cm³. Phonon drag and polarons are left out, and whether the crystal can be so doped or so heated isn't calculated.", "The remaining notes are on the crystal's structure and ground state.", "Without spin–orbit coupling, the gap in r²SCAN+rVV10 of a compound of Pb, Bi or Po can be far wider than the real one, as it is in PbTe and Bi₂Te₃.", "With spin–orbit coupling a gap in r²SCAN+rVV10 is usually too narrow, so it needn't be nearer the real one than the gap without."], "caution": "Some of these results are doubtful; see the notes after them.", "structure": {"cell": {"a": 4.19, "c": 60.455}, "sites": [["Bi", "6c", 0, 0, 0.4522], ["Sn", "3a", 0, 0, 0], ["Sn", "6c", 0, 0, 0.2751], ["Se", "6c", 0, 0, 0.0867], ["Se", "6c", 0, 0, 0.1894], ["Se", "6c", 0, 0, 0.3623]], "relaxed_in": "r²SCAN+rVV10", "starting_structure": "a calculated one, made by putting other elements into a structure from the Materials Project or the Crystallography Open Database and relaxing it with the learned potential PET-OMat"}, "values": {"net_doping_per_cm3": [1e+18, 1e+19, 1e+20, 1e+21], "seebeck_coefficient_microvolt_per_K": {"300 K": [101, 62, -84, null], "600 K": [102, 92, -18, null], "900 K": [87, 82, 23, -93]}, "seebeck_coefficient_with_scattering_by_density_of_states_microvolt_per_K": {"300 K": [23, 12, -88, null], "600 K": [-33, -38, -77, null], "900 K": [-50, -52, -62, 16]}, "seebeck_coefficient_by_axis_microvolt_per_K": {"a": {"300 K": [53, 4, -100, null], "600 K": [67, 53, -52, null], "900 K": [62, 56, -4, -83]}, "c": {"300 K": [173, 166, 81, null], "600 K": [198, 201, 213, null], "900 K": [187, 188, 181, -136]}}, "conductivity_over_relaxation_time_1e18_per_ohm_m_s": {"300 K": [2.4, 2.2, 4.2, null], "600 K": [6.0, 5.9, 5.8, null], "900 K": [9.5, 9.4, 8.8, 31]}, "conductivity_over_relaxation_time_by_axis_1e18_per_ohm_m_s": {"a": {"300 K": [2.2, 2.1, 5.8, null], "600 K": [6.6, 6.5, 7.6, null], "900 K": [11, 11, 11, 39]}, "c": {"300 K": [2.9, 2.4, 1.1, null], "600 K": [4.9, 4.6, 2.2, null], "900 K": [5.9, 5.7, 3.9, 17]}}, "undoped_seebeck_coefficient_microvolt_per_K": {"300 K": 105, "600 K": 103, "900 K": 88}, "undoped_seebeck_coefficient_with_scattering_by_density_of_states_microvolt_per_K": {"300 K": 24, "600 K": -32, "900 K": -50}, "undoped_seebeck_coefficient_by_axis_microvolt_per_K": {"a": {"300 K": 59, "600 K": 68, "900 K": 62}, "c": {"300 K": 174, "600 K": 198, "900 K": 186}}, "undoped_conductivity_over_relaxation_time_1e18_per_ohm_m_s": {"300 K": 2.4, "600 K": 6.0, "900 K": 9.6}, "undoped_conductivity_over_relaxation_time_by_axis_1e18_per_ohm_m_s": {"a": {"300 K": 2.2, "600 K": 6.6, "900 K": 11}, "c": {"300 K": 2.9, "600 K": 4.9, "900 K": 5.9}}, "undoped_carriers_of_each_sign_per_cm3": {"300 K": 1.6e+19, "600 K": 5.5e+19, "900 K": 1.1e+20}, "fermi_level_above_the_conduction_band_bottom_eV": {"300 K": [0.04, 0.05, 0.12, null], "600 K": [0.06, 0.07, 0.12, null], "900 K": [0.09, 0.09, 0.14, 0.51]}, "conductivity_mass_in_electron_masses": {"300 K": [0.55, 0.57, 0.69, null], "600 K": [0.69, 0.69, 0.73, null], "900 K": [0.76, 0.76, 0.78, 0.9]}, "seebeck_mass_in_electron_masses": {"300 K": [0.58, 0.61, 0.74, null], "600 K": [0.61, 0.61, 0.57, null], "900 K": [0.56, 0.56, 0.55, 1.1]}, "highest_power_factor_over_relaxation_time_1e10_W_per_m_K2_s": {"300 K": 7.5, "600 K": 20, "900 K": 27}, "doping_at_that_power_factor_per_cm3": {"300 K": 9e+20, "600 K": 1e+21, "900 K": 1e+21}, "seebeck_coefficient_at_that_power_factor_microvolt_per_K": {"300 K": -50, "600 K": -78, "900 K": -93}, "overlap_of_these_bands_eV": 0.04}, "ground_state": {"method": "r²SCAN+rVV10", "program": "dft", "energy_above_hull_meV_per_atom": 22, "magnetic_order": "none"}, "notes_on_the_results": {"notes": ["The undoped crystal's own electrons and holes change the coefficient by 10 μV/K or more up to 10²⁰ per cm³ at 300 K, up to 10²⁰ at 600 K and up to 10²⁰ at 900 K, and the second set's often at heavier doping and lower temperature too. Those values, of which some even have their sign reversed, hang on the overlap, and on giving electrons and holes the same relaxation time. r²SCAN can close a real gap. HSE06 gives these bands a gap of 0.06 eV.", "The bands have an overlap of 0.04 eV, against a gap of 0.32 eV without spin–orbit coupling. A narrow gap or an overlap can change much with the method, and these results with it.", "The sums count the calculated bands' states within 1.2 eV of the band edges, with BoltzTraP2's limit on the Fermi function's argument (fd._FD_XMAX) set to 60. For the second set, our script finds the mean squared velocity at each energy in bins of 0.005 meV, on up to eight randomly shifted k-meshes.", "BoltzTraP2 interpolated the bands from 1,543 k-points that symmetry leaves distinct, and misses further points near the edges by about 1 meV. The crystal's lattice planes lie up to 20.2 Å apart, so each k-point near a band edge was put on a line of 16 across the zone, at right angles to those planes. As a check, the sums were repeated with lines of half as many, and with a Fourier series that is smoother from one line to the next, and on a coarser mesh of the interpolated bands, each time with other random shifts. That changes the given tables of Seebeck coefficients and conductivities by 1% or less, with a coefficient's size taken as at least 86 μV/K and at most 500.", "The undoped values hang on the overlap, and the coefficient above all on the assumption that electrons and holes have the same relaxation time. At 600 and 900 K the two sets disagree even in its sign, so the bands alone don't settle it.", "A null Seebeck coefficient at one doping is where the Fermi level would lie over 0.5 eV beyond the overlap, which wasn't calculated.", "The highest power factor is sought among the dopings of 10¹⁷ to 10²¹ per cm³ that give the coefficient the carriers' own sign, and leave the Fermi level within 0.5 eV of the overlap. At 300, 600 and 900 K it is still rising at one of those limits. At 300, 600 and 900 K its coefficient is under 100 μV/K in size, so the carriers' own conduction of heat would leave a poor thermoelectric."]}, "run_times": {"this_property": ["r²SCAN single point, 2 runs (11 atoms): 10 s (49 k-points) and 15 s (169 k-points) on 4 vCPUs (AMD EPYC).", "r²SCAN single point with band energies (11 atoms, 100 k-points, bands at 56 k-points): 9 s on 16 vCPUs (AMD EPYC).", "r²SCAN single point with band energies, 3 runs (11 atoms, 100 k-points): from 19 s to 20 s (both of those: bands at 31 k-points) on 4 vCPUs (AMD EPYC), summing to 59 s.", "r²SCAN+SOC single point with band energies, 4 runs (11 atoms, 100 k-points): from 15 s (bands at 11 k-points) to 44 s (bands at 143 k-points) on 16 vCPUs (AMD EPYC), summing to 2.0 min.", "r²SCAN+SOC single point with band energies, 6 runs (11 atoms, 100 k-points): from 61 s (bands at 217 k-points) to 5.5 min (bands at 218 k-points) on 16 vCPUs (Intel Xeon), summing to 16 min.", "BoltzTraP2, band interpolation and Boltzmann transport, 4 runs (11 atoms, 7 bands): from 26 s (779 irreducible k-points) to 56 s (1,543 irreducible k-points) on 4 vCPUs (AMD EPYC), summing to 3.0 min.", "Together these used 5.1 vCPU-hours."]}}